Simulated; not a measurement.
{"formula": "Cs2SrUSe4", "space_group": "P2/m", "property": "orbital make-up of the electronic states", "method": {"name": "r²SCAN+rVV10, with Löwdin's projections of the states", "program": "our DFT code", "known_error": "In our tests on 61 crystals, our DFT code and VASP agreed within 0.05 eV on a centre and 1 point on a share nine times in ten, but another choice of orbitals often changes a share by 10 to 60% of itself, and typically moves a centre by 0.1 eV, or by 0.3 for an early metal's d and 0.7 for a metal's p."}, "notes": ["Our DFT code projects the states on free atoms' orbitals, made orthogonal by Löwdin's method, and our own script averages over energy, so counts and shares are approximate.", "A shell's centre is the mean energy of the middle 80% of its filled states, over all its element's atoms, and its marks are the means around their 10% and 90% points. Its count includes its share of the bonds, so a formally empty shell has one too.", "Energies are from the valence-band top, and states are counted down to −12 eV, or −17 for Cs 5p, U 6d and Se 4p. A shell may have gaps between its marks, so its centre is a mean and needn't be a level. Weight in a distant band can pull a mark far out, and the centre too.", "In reality the 5f states of U are much changed by spin–orbit coupling and by correlation, which are left out, so their figures are only a rough guide.", "The shares of the highest filled and the lowest empty state are means over any states that are degenerate with them. Those within 0.3 eV can differ, since a flatter band nearby can outweigh that state.", "The rest of the states lies in shells that aren't named, such as most elements' outer s, or in no orbital, as between the atoms. Most metals' empty p shells aren't projected on, so their neighbours' counts and shares take in part of that weight.", "The empty d shell of Sr is projected on for the shares, and not for the counts.", "The empty d shell of Cs isn't projected on, so the other atoms' shares take in part of that weight.", "The d shells of Sr and U are wide enough to take in part of the neighbours' states, so their weight in the filled states can be too high.", "These states are calculated without spin–orbit coupling, which would split Cs 5p and Se 4p.", "The remaining notes are on the crystal's structure and ground state.", "A partly filled 5f shell has several states in r²SCAN, and a calculation can end in one that is up to 0.1 eV per atom above the lowest, with another gap and another ranking of the magnetic orders.", "The ground state's moments on uranium are the spins alone, without the orbital moments that spin–orbit coupling brings. The real moments on uranium, and their order, may be quite different, or they may vanish.", "r²SCAN puts the filled 5f levels of uranium too high and the empty ones too low, so the real gap may be much wider than r²SCAN's.", "r²SCAN+rVV10 can choose the wrong magnetic order, or give one to a crystal that really has none."], "values": {"filled_shells": {"Cs 5p": {"electrons_per_atom": 6.0, "centre_eV": -9.09, "lower_mark_eV": -9.6, "upper_mark_eV": -8.6}, "U 6d": {"electrons_per_atom": 2.3, "centre_eV": null, "lower_mark_eV": null, "upper_mark_eV": -2.1}, "U 5f": {"electrons_per_atom": 2.9, "centre_eV": -0.84, "lower_mark_eV": -2.0, "upper_mark_eV": -0.2}, "Se 4p": {"electrons_per_atom": 4.9, "centre_eV": -2.19, "lower_mark_eV": -3.2, "upper_mark_eV": -1.4}}, "shares_within_0.3_eV_of_the_valence_band_top_percent": {"U 5f": 82, "Se 4p": 13, "U 6d": 3, "Sr 4d": 1, "the rest": 2}, "shares_within_0.3_eV_of_the_conduction_band_bottom_percent": {"U 5f": 80, "Se 4p": 13, "Sr 4d": 3, "the rest": 4}, "shares_of_the_highest_filled_state_percent": {"U 5f": 79, "Se 4p": 20, "the rest": 1}, "shares_of_the_lowest_empty_state_percent": {"U 5f": 80, "Se 4p": 12, "Sr 4d": 3, "the rest": 6}}, "structure": {"cell": {"a": 7.608, "b": 4.398, "c": 8.66, "beta": 106.87}, "sites": [["Cs", "1a", 0, 0, 0], ["Cs", "1e", 0.5, 0.5, 0], ["Sr", "1f", 0, 0.5, 0.5], ["U", "1g", 0.5, 0, 0.5], ["Se", "2m", 0.2581, 0, 0.691], ["Se", "2n", 0.2894, 0.5, 0.3118]], "relaxed_in": "r²SCAN+rVV10", "starting_structure": "a calculated one from the Alexandria database"}, "ground_state": {"method": "r²SCAN+rVV10", "program": "our DFT code", "energy_above_hull_meV_per_atom": 0, "magnetic_order": "antiferromagnetic"}, "notes_on_the_results": {"notes": ["Part of U 6d lies far down, among the s bands, which pull its lower mark down to −12.4 eV, and can pull its centre too, which comes out at −3.97 eV, so neither is given as a value.", "The highest energy at which Cs 5p holds most of the states is −8.56 eV, and the next band begins 4.75 eV above that."]}, "run_times": {"this_property": ["Our DFT code, r²SCAN+rVV10 single point with density of states, 2 runs (16 atoms, 84 k-points, 364-point k-mesh for the density of states, spin-polarised): 11 to 13 min each on 16 vCPUs (Intel Xeon).", "Of these, the runs added for the analysis of the shells (methods run: r²SCAN+rVV10) used 2.9 vCPU-hours.", "Of these, the runs added for the analysis of the band edges (methods run: r²SCAN+rVV10) used 3.4 vCPU-hours.", "A calculation may also rest on runs that weren't added for it."]}}